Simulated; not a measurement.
{"formula": "Cs3Sb2I9", "space_group": "P-3m1", "property": "the gap and the moments in a hybrid functional", "method": {"name": "a hybrid functional, starting from the crystal as relaxed in r²SCAN+rVV10", "program": "dft", "settings": {"hybrid": "PBE0"}, "run_in": "PBE0", "as_run": ["The DFT code calculated the crystal as relaxed in r²SCAN+rVV10, with no atom moved, in PBE0, which has 25% exact exchange at every range, with the rest of exchange and correlation from PBE."], "in_general": "Bands and any moments are made self-consistent in the hybrid from the ground state's magnetic order, with atoms held and without spin–orbit coupling. The less a crystal screens, the more exact exchange it needs. In our tests against 125 nonmagnetic solids' measured gaps, HSE06 was mostly nearer where PBE0 gave under 5 eV, which averaged 0.5 too wide. PBE0 was nearer above. Beyond 6.5 eV both fell short. The DFT code gives the levels and the moments, and our own scripts find the band edges among them.", "caveats": ["Spin–orbit coupling, which is left out, may narrow this gap. In our tests on 207 iodides, pooled over methods from PBE and r²SCAN to hybrids and G₀W₀, it took 0.2 eV off the gap in the median, and up to 0.5."]}, "notes": ["The DFT code calculated the crystal as relaxed in r²SCAN+rVV10, with no atom moved, in PBE0, which has 25% exact exchange at every range, with the rest of exchange and correlation from PBE."], "structure": {"cell": {"a": 8.39, "c": 10.364}, "sites": [["Cs", "1a", 0, 0, 0], ["Cs", "2d", "1/3", "2/3", 0.3294], ["Sb", "2d", "1/3", "2/3", 0.8105], ["I", "3e", 0.5, 0, 0], ["I", "6i", 0.1656, 0.8344, 0.6614]], "relaxed_in": "r²SCAN+rVV10", "starting_structure": "a measured one from the Crystallography Open Database"}, "values": {"band_gap_by_PBE0_in_eV": 2.43}, "notes_on_the_results": {"notes": ["Band gap (PBE0): 2.43 eV, indirect, from a point near k = (0.13, 0.07, 0) to Γ. At their nearest, the two edges' k-points lie 0.15 Å⁻¹ apart. The least direct gap is 2.47 eV, at Γ. Spin–orbit coupling, which is left out, may narrow this gap. In our tests on 207 iodides, pooled over methods from PBE and r²SCAN to hybrids and G₀W₀, it took 0.2 eV off the gap in the median, and up to 0.5. r²SCAN+rVV10's own gap is 1.53 eV, and its least direct gap is 1.57 eV. Here k is in the reciprocal axes of the conventional cell."]}, "run_times": {"this_calculation": ["PBE0 single point with band energies (14 atoms, 18 k-points, bands at 3 k-points): 3.6 min on 16 vCPUs (Intel Xeon)."]}}